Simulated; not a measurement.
{"molecule": "MoCp(CO)", "what": "The cross section and rate for the ionisation of carbonyl(cyclopentadienyl)molybdenum by electrons, with its polarisability, in the gas", "formula": "C6H5MoO", "ligands": {"Cp": "cyclopentadienyl", "CO": "carbonyl"}, "about": "Each species is calculated as one molecule in vacuum, in its lowest form found. Molecules are chosen to fill series, and some have never been made.", "series": ["The ions of MCp(CO), in the gas", "The ions of Mo(CO)X, in the gas", "The ions of MoCp(CO)ₙ, in the gas"], "method": {"structure": "The lowest form found of the neutral, a doublet, from starts that the learned potential OrbMol-v2 proposed. It was relaxed in ωB97X-D3(BJ), in PySCF.", "cross_section": "The binary-encounter-Bethe (BEB) model of Kim and Rudd (Phys. Rev. A 50, 3954), a formula with no fitted constant, on the binding and kinetic energies of Hartree–Fock orbitals from PySCF 2.15.1. Those are in def2-TZVP. The level with the largest share (93%) of the orbital that ωB97X-D3(BJ)'s ion lacks is moved to ωB97M-V's vertical ionisation energy, as is any that lies above that, and the others keep Hartree–Fock's energies, which are often too deep. The rates depend strongly on those levels, so they're rougher than the peak. It's the total over all the ions that a collision gives, but leaves out excitation followed by autoionisation. Orbitals of like energies are listed together. Atoms beyond Ne have that basis uncontracted, and SBKJC core potentials, after Huo and Kim (Chem. Phys. Lett. 319, 576). Ionisation from those cores is left out.", "on_G₀W₀'s_levels": "The same sum, on ωB97X-D3(BJ)'s orbitals in that basis, with their binding energies from PySCF's G₀W₀ (density-fitted, by analytic continuation), and with no level moved. Each estimates a band of the photoelectron spectrum, without spin–orbit coupling, though beyond about 20 eV a real band often breaks up into satellites. Levels that DFT puts deeper than 40 eV only keep DFT's energies, and are marked so. A level's make-up is Löwdin's, in the free atoms' orbitals. Each spin has levels of its own, which only roughly stand for the ion's multiplets.", "dipole_and_polarisability": "ωB97M-V without its VV10 term, in PySCF, with all electrons in x2c-TZVPPall and diffuse functions. The polarisability is the electronic part alone, from the dipole in small static fields."}, "checks_against_measurements": ["On 1 measured peak cross section of a transition metal's compound, BEB on Hartree–Fock's levels is off by 0.30 Å² (2.0%), but that is too few to judge. BEB on G₀W₀'s levels is off by 9.7%.", "The rates, and the cross sections away from the peak, aren't checked.", "On 23 measured first photoelectron bands of transition metals' compounds (mostly closed shells), G₀W₀ is off by a mean of 0.25 eV (2.6%) and at most 0.7 eV, which passes the limit of 5% that was set beforehand. Their deeper levels aren't checked.", "On 16 measured polarisabilities (of hydrides, halides, three metallocenes and OsO4), ωB97M-V is off by a mean of 0.31 Å³ (3.6%), which passes the limit of 6% that was set beforehand, as do its trends. It had no case like this one, so this counts as unchecked."], "doubts": ["Some of these results are doubtful; see the notes after them."], "vertical_ionisation_energy_eV": {"ωB97M-V": 6.58, "PBE0-D3(BJ)": 6.58, "r²SCAN-D4": 6.57, "B2GP-PLYP-D3(BJ)": 6.66, "CCSD(T)": 6.69}, "Hartree–Fock_orbitals_[binding_eV,kinetic_eV,electrons]": [[7.1, 40.6, 2, "moved to the ionisation energy"], [8.2, 43.1, 1], [9.0, 48.5, 1], [9.5, 49.1, 1], [9.8, 31.7, 1], [10.0, 32.9, 1], [10.2, 32.8, 1], [10.3, 37.8, 1], [14.2, 34.0, 2], [14.7, 37.3, 4], [14.8, 47.6, 2], [15.5, 34.4, 4], [16.0, 40.7, 1], [16.2, 50.6, 3], [19.6, 26.5, 1], [19.7, 46.3, 2], [20.5, 50.4, 2], [20.6, 35.8, 3], [26.6, 41.3, 4], [32.1, 39.3, 2], [38.6, 76.4, 2], [47.7, 50.0, 2], [49.2, 48.6, 1], [50.9, 49.2, 3], [79.6, 32.7, 1], [81.7, 32.4, 1], [306.4, 436.0, 12], [559.9, 794.4, 2]], "BEB_cross_section_Å²": {"8 eV": 0.432, "10 eV": 1.29, "12 eV": 2.67, "15 eV": 4.57, "20 eV": 8.31, "30 eV": 13.8, "50 eV": 18.3, "70 eV": 19.3, "100 eV": 18.9, "200 eV": 15.1, "500 eV": 8.93, "1000 eV": 5.44}, "its_peak": {"eV": 74, "Å²": 19.4}, "BEB_rate_coefficient_for_Maxwellian_electrons_m³_per_s": {"kT = 2 eV": {"value": 1.6e-15, "with_the_methods'_highest_and_lowest_ionisation_energies": [1.5e-15, 1.6e-15]}, "kT = 3 eV": {"value": 8e-15, "with_the_methods'_highest_and_lowest_ionisation_energies": [7.7e-15, 8e-15]}, "kT = 5 eV": {"value": 3.6e-14, "with_the_methods'_highest_and_lowest_ionisation_energies": [3.6e-14, 3.6e-14]}, "kT = 10 eV": {"value": 1.5e-13, "with_the_methods'_highest_and_lowest_ionisation_energies": [1.5e-13, 1.5e-13]}}, "on_G₀W₀'s_levels": {"G₀W₀_levels_[binding_eV,kinetic_eV,electrons,make-up]": [[6.5, 46.0, 1, "69% Mo 4d"], [6.7, 46.0, 2, "71% Mo 4d"], [7.0, 47.2, 1, "76% Mo 4d"], [7.2, 47.3, 1, "86% Mo 4d"], [9.5, 34.9, 2, "78% C 2p"], [9.7, 34.4, 2, "78% C 2p"], [12.7, 41.8, 2, "58% C 2p"], [13.3, 37.1, 4, "77% C 2p"], [13.7, 50.1, 1, "58% O 2p, 33% C 2p"], [13.8, 43.8, 4, "48% C 2p, 35% O 2p"], [13.9, 33.3, 1, "73% C 2p"], [14.0, 40.7, 3, "53% C 2p, 23% O 2p"], [14.0, 42.2, 1, "48% C 2p, 22% O 2p"], [17.1, 65.2, 2, "45% O 2p, 23% C 2s"], [17.7, 27.0, 2, "54% C 2p, 28% H 1s"], [18.2, 36.5, 4, "48% C 2p, 26% C 2s"], [22.7, 42.2, 4, "54% C 2s, 29% C 2p"], [26.9, 39.9, 2, "61% C 2s, 23% C 2p"], [32.4, 77.5, 2, "58% O 2s"], [43.7, 49.4, 4, "97% Mo 4p", "DFT's"], [44.6, 49.4, 2, "98% Mo 4p", "DFT's"], [71.0, 32.9, 2, "95% Mo 4s", "DFT's"], [280.2, 435.5, 12, "99% C 1s", "DFT's"], [523.3, 793.7, 2, "100% O 1s", "DFT's"]], "BEB_cross_section_Å²": {"8 eV": 0.771, "10 eV": 2.14, "12 eV": 3.77, "15 eV": 6.42, "20 eV": 11.1, "30 eV": 17.4, "50 eV": 22.3, "70 eV": 23.1, "100 eV": 22.3, "200 eV": 17.6, "500 eV": 10.3, "1000 eV": 6.24}, "its_peak": {"eV": 70, "Å²": 23.1}, "BEB_rate_coefficient_for_Maxwellian_electrons_m³_per_s": {"kT = 2 eV": 2.4e-15, "kT = 3 eV": 1.1e-14, "kT = 5 eV": 4.9e-14, "kT = 10 eV": 1.9e-13}, "agreement": "Its first level, at 6.50 eV, is 1% below ωB97M-V's vertical ionisation energy without its spin–orbit shift. Its peak is 19% above that on Hartree–Fock's levels, and its rate at kT = 3 eV is 43% above theirs."}, "in_ωB97M-V": {"dipole_moment_D": 3.7, "mean_polarisability_Å³": 16.5}, "atoms_in_ωB97X-D3(BJ)_Å": "Mo 0.000 0.000 0.000; C 0.589 0.341 -2.091; C -0.347 1.376 -1.764; C 0.209 2.209 -0.753; C 1.480 1.664 -0.413; C 1.740 0.522 -1.240; H 0.489 -0.394 -2.888; H -1.326 1.511 -2.228; H -0.252 3.095 -0.317; H 2.156 2.060 0.346; H 2.664 -0.052 -1.278; C 0.401 -1.888 -0.150; O 0.772 -2.954 -0.432", "notes_on_the_results": {"doubts": ["The sextet of MoCp(CO) lies too close to its doublet to be sure of its spin.", "In the reference determinant of B2GP-PLYP-D3(BJ), MoCp(CO) is a mixture of spins (⟨S²⟩ is 0.91, against 0.75 for a pure doublet), which makes B2GP-PLYP-D3(BJ) less sure."]}, "run_times": ["ωB97X-D3(BJ) relaxations of a neutral species, with its vibrations, and its single points in four functionals and with spin–orbit coupling, and its ions at that structure, its Hartree–Fock orbitals and its dipole in small fields, in PySCF (13 atoms): 2,558 s on 8 vCPUs (AMD EPYC).", "ωB97X-D3(BJ) single points of a neutral and its cation, with the neutral's Hartree–Fock orbitals and G0W0 levels, in PySCF (13 atoms): 195 s on 8 vCPUs (AMD EPYC)."]}